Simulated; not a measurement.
{"formula": "Ba3SrFe2O9", "space_group": "P-3m1", "property": "band gap", "method": {"name": "HSE06, without phonons or spin–orbit coupling", "program": "dft", "known_error": "In our tests on 44 magnetic insulators of 3d metals, HSE06 missed the measured gap, mostly an edge of absorption, by 0.7 eV on average, and was usually too wide."}, "notes": ["Whether the gap is direct is judged in the zone of the magnetic cell, which is twice as large as the crystal's primitive cell and folds its bands.", "HSE06 can hold up moments and open a false gap in a compound that is really a metal, as many with one d electron or a mixed valence are.", "The remaining notes are on the crystal's structure and ground state.", "r²SCAN+U can choose the wrong magnetic order, or give one to a crystal that really has none."], "values": {"band_gap_eV": 1.46, "gap_type": "indirect", "least_direct_gap_eV": 1.65, "sizes_of_the_largest_moments_within_atomic_spheres_μB": {"Fe": 2.77}}, "structure": {"cell": {"a": 5.74, "c": 7.339}, "sites": [["Ba", "1a", 0, 0, 0], ["Ba", "2d", "1/3", "2/3", 0.301], ["Sr", "1b", 0, 0, 0.5], ["Fe", "2d", "1/3", "2/3", 0.8399], ["O", "3e", 0.5, 0, 0], ["O", "6i", 0.1839, 0.8161, 0.7034]], "relaxed_in": "r²SCAN+U (U = 2.5 eV on Fe)", "starting_structure": "a calculated one from the Alexandria database"}, "ground_state": {"method": "r²SCAN+U", "program": "dft", "energy_above_hull_meV_per_atom": 86, "band_gap_eV": 0.53, "magnetic_order": "antiferromagnetic"}, "run_times": {"this_property": ["HSE06 single point with band energies (30 atoms, 36 k-points, bands at 3 k-points, spin-polarised): 91 s on 16 vCPUs (AMD EPYC)."]}}